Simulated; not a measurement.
{"step": "SiH3OC(CH3)(CHC(CH3)(O))* → SiH2OC(CH3)(CHC(CH3)(O))* + H*", "face": "Ir(111)", "about": "Part of a network of reactions for the thermal atomic layer deposition of Ir on itself. The slab was cut from the crystal at rev-vdW-DF2's lattice (a = 3.859 Å), and is 11.1 Å thick, with its lowest 67% of atoms held. In rev-vdW-DF2's tests of this slab with Cl, CO and an adatom, a finer k-mesh than the energies' moved an energy of adsorption by up to 0.02 eV (1.0%), a wider cell (where the site was the same) by 0.05 eV (2.3%), and more held layers by 0.06 eV (2.9%), where the percentages are of those energies' mean size.", "method": "Plane-wave PAW DFT in our DFT code. rev-vdW-DF2 made the structures and vibrations, from starts that learned potentials proposed, and r²SCAN+rVV10, optB88-vdW and RPBE are single points on those structures. optB88-vdW is close kin to rev-vdW-DF2, so their agreement shows little, and RPBE has no dispersion, so it binds large fragments too weakly. A star marks what is adsorbed. Each fragment is alone in its cell on a clean face, where a film that grows is crowded and rough. Energies are electronic, with no zero-point energy unless they say so. The slab is Ir96, with its lowest 64 atoms held, in a cell of 1.03 nm² by 32.5 Å, with a dipole correction. Its k-mesh is 2×2 shifted for structures and 3×3 shifted for energies, which are extrapolated from a Gaussian smearing of 0.2 eV. Each energy had a search for lower electronic states. rev-vdW-DF2's also tested for a magnet, and the other methods have spin only where it found one. Wavenumbers are with the slab held still, so by the reduced mass the stretch of a bond to one of its atoms is too low, by up to about half where that atom is much the lighter. Reactants and products are each at their lowest found, and apart, from runs that aren't among those timed here. For a metal complex that any cycle doses, a whole silane, H2, O2, O3 and N2O, that is only among the forms in which it lands from the gas. Free molecules and solids were relaxed in rev-vdW-DF2 too, in cells and meshes of their own, and each method has one cutoff for them and the slab. Atoms count as bonded within 1.22 times the sum of their covalent radii plus 0.1 Å, and hollows of different stacking aren't told apart.", "search": "The learned potential PET-MAD began 18 scans and 40 guesses with the bonds half made, and refined the lowest, which it also tried at 24 other places. Another learned potential climbed from 32 copies of the lowest tops. A second search began from a low pose of SiH3OC(CH3)(CHC(CH3)(O))* that DFT had relaxed, and DFT also tried pulling that apart. DFT tried 4 of the lowest paths, and a lower one may exist. Moves between sites and conformers are taken to be faster than the step. One calculator jumped between all these structures, which is the likely cause of any warning on its trajectory's energy.", "known_errors": ["Against 15 barriers of small molecules on Ru, Rh, Ir and NiAl, derived from measurements (three are those of functionals that match molecular beams, one of them RPBE), the mean absolute error was 0.41 eV (46% of the mean size) in rev-vdW-DF2, 0.50 (55%) in r²SCAN+rVV10, 0.35 (39%) in optB88-vdW and 0.16 (18%) in RPBE. On average rev-vdW-DF2 put the 7 from the gas 0.56 eV (77%) too low, the 5 splittings on the surface 0.29 eV (31%) too low and the 3 recombinations 0.28 eV (22%) too high. In rev-vdW-DF2, 29 differences between them of over 0.2 eV (0.87 on average) were 58% off, and 86% had the right sign. So rev-vdW-DF2 missed our pass mark (0.2 eV and 25%, with differences under 50% off and 85% right in sign). RPBE met it. Trends between faces are barely tested. No measured case had a halogen, a precursor or a large ligand, or was on Mo or a silicide.", "A random 162 steps were searched again on PET-MAD alone, about three times as hard and from another seed. In rev-vdW-DF2 its top was over 0.1 eV lower (about 14% of a typical barrier) in 24, and that much higher in 11. Only 10 of the lower ones were converged saddles that lead to the products, and those were at most 0.5 eV lower.", "As a test of the program alone, VASP made r²SCAN+rVV10 single points on the same structures for 1099 steps of smaller fragments without spin. Its barriers differed from our DFT code's by a mean 0.004 eV (0.6% of their mean size), and by at most 0.03."], "outcome": "In DFT a rough band between a minimum of the reactants and one of the products showed no saddle above both, so the top is the highest minimum on it.", "top_above_the_reactants_eV": {"r²SCAN+rVV10": 0.87, "optB88-vdW": 0.56, "RPBE": -0.24}, "top_above_the_free_molecule_eV": {"r²SCAN+rVV10": -1.15, "optB88-vdW": -1.0, "RPBE": 0.19, "signs": "differ, but only by RPBE's"}, "reaction_energy_eV": {"rev-vdW-DF2": -1.75, "r²SCAN+rVV10": -1.95, "optB88-vdW": -1.59, "RPBE": -1.59, "range": "0.36 eV, 21% of their mean size (0.36 eV without RPBE)", "signs": "agree"}, "rates": {"about": "By transition-state theory, at kT/h over the highest in free energy of the top and the two sides, with no tunnelling, diffusion or count of equivalent paths. Where two fragments meet, a constant is per site, and is to be multiplied by both coverages. The adsorbate's atoms vibrate harmonically on a rigid slab, with imaginary modes and those under 50 cm⁻¹ raised to that, which understates the entropy of what is loosely bound.", "°C": [200, 300, 400], "forward": {"rev-vdW-DF2_zero_point_change_to_the_top_eV": 0.0, "rev-vdW-DF2_prefactor_over_the_top_at_300_°C_per_s": "1.7e+14", "log10_rate_constant_per_s": {"rev-vdW-DF2": [7.2, 8.5, 9.4], "r²SCAN+rVV10": [4.8, 6.6, 7.8], "optB88-vdW": [8.1, 9.3, 10.1], "RPBE": [13.0, 13.1, 13.1], "range": [8.2, 6.5, 5.3], "range_without_RPBE": [3.3, 2.7, 2.3]}}, "backward": {"rev-vdW-DF2_zero_point_change_to_the_top_eV": 0.06, "rev-vdW-DF2_prefactor_over_the_top_at_300_°C_per_s": "7.3e+14", "log10_rate_constant_per_s": {"rev-vdW-DF2": [-11.5, -6.8, -3.5], "r²SCAN+rVV10": [-15.9, -10.5, -6.6], "optB88-vdW": [-8.9, -4.6, -1.7], "RPBE": [-3.9, -0.8, 1.4], "range": [12.0, 9.7, 8.0], "range_without_RPBE": [7.0, 5.9, 4.9]}}, "from_the_gas": {"about": "Of an ideal gas that is trapped at every collision, and then either leaves or takes this step, on 15 sites a nm².", "collisions_per_site_and_s_at_10_Pa": [7100.0, 6400.0, 5900.0], "log10_chance_per_collision": {"rev-vdW-DF2": [0.0, 0.0, 0.0], "r²SCAN+rVV10": [0.0, 0.0, 0.0], "optB88-vdW": [0.0, 0.0, 0.0], "RPBE": [-10.8, -9.8, -9.1], "range": [10.8, 9.8, 9.1], "range_without_RPBE": [0.0, 0.0, 0.0]}}}, "in_rev-vdW-DF2": {"apart": {"SiH3OC(CH3)(CHC(CH3)(O))*": "O to 1 Ir (×2); C to 1 Ir (×2)", "SiH2OC(CH3)(CHC(CH3)(O))*": "O to 1 Ir (×2); C to 1 Ir (×2); Si to 3 Ir", "H*": "H to 1 Ir"}, "along_the_path": {"before": {"eV_against_the_top_on_the_structures_mesh": 0.0, "parting_Si15–H16_Å": 1.49, "bonded": "O to 1 Ir"}, "top": {"eV_against_the_top_on_the_structures_mesh": 0.0, "parting_Si15–H16_Å": 1.49, "bonded": "O to 1 Ir"}, "after": {"eV_against_the_top_on_the_structures_mesh": -2.6, "parting_Si15–H16_Å": 2.92, "bonded": "O to 1 Ir; C to 1 Ir; Si to 3 Ir; H to 2 Ir; H to 1 Ir"}}, "at_the_top": {"bonds_to_the_slab_Å": {"O6–Ir(s)": [2.12]}, "own_bonds_Å": {"C1–C5": 1.49, "C5–O6": 1.27, "C5–C7": 1.43, "C7–C9": 1.38, "C9–C10": 1.48, "C9–O14": 1.35, "O14–Si15": 1.69, "Si15–H16": 1.49, "Si15–H17": 1.48, "Si15–H18": 1.49}, "bader_charge_e": 0.05, "bader_charges_e": {"C1": -0.01, "C5": 0.81, "O6": -1.08, "C7": -0.03, "C9": 0.57, "C10": 0.02, "O14": -1.35, "Si15": 2.79}, "work_function_eV": {"clean": 5.75, "with_it": 4.03}, "d_band_centre_of_the_bonded_atoms_when_clean_eV": -2.13, "largest_move_of_a_slab_atom_Å": 0.09, "wavenumbers_cm-1": "18 32 46 60 74 96 109 136 148 156 178 208 218 281 358 416 473 520 568 596 687 704 735 790 877 911 926 941 971 979 987 992 1012 1180 1281 1310 1320 1359 1377 1387 1408 1416 1464 1562 2168 2193 2217 2784 2802 2949 2999 3035 3061 3076", "structure_Å": "C1 0.00 0.00 3.18; H2 -0.74 0.71 2.79; H3 -0.29 -0.35 4.18; H4 -0.01 -0.87 2.49; C5 1.36 0.61 3.17; O6 1.77 1.29 2.18; C7 2.25 0.34 4.27; H8 1.87 -0.34 5.03; C9 3.53 0.82 4.39; C10 4.17 1.85 3.55; H11 5.06 2.25 4.05; H12 4.50 1.40 2.59; H13 3.48 2.66 3.27; O14 4.34 0.35 5.36; Si15 4.19 -1.12 6.19; H16 3.97 -2.21 5.20; H17 5.48 -1.25 6.90; H18 3.06 -1.05 7.15; Ir(s) 1.40 1.28 0.09"}}, "notes": ["SiH3OC(CH3)(CHC(CH3)(O))* is taken as it lands from the gas, with no full bond from its Si to the slab. A form with one may be much lower, and may be the one in which it lands on another face.", "Past the top further bonds part, to give SiHOC(CH3)(CHC(CH3)(O))* + 2 H*, so the path doesn't end at the equation's products, and any backward rate follows only from detailed balance.", "In RPBE the reactant lies above the free molecule at this structure, so that method's rates here mean little.", "In RPBE the top lies below the reactants or the products, so the barrier is only the rise to the higher of those."], "doubts": ["Some of these results are doubtful; see the notes after them."], "notes_on_the_results": {"doubts": ["SiH2OC(CH3)(CHC(CH3)(O))* has a pose 0.74 eV lower in rev-vdW-DF2 that counts as broken, though its Si–H distance is only 2.19 Å, so its energy depends on where a bond is taken to end.", "On PET-MAD the molecule broke as it landed in 53 of 64 tries, so it probably also has a faster way to split than this one."]}, "run_times": ["a search for a fragment's poses with the learned potential PET-MAD (114 atoms): 921 s on 16 vCPUs (AMD EPYC).", "a search for a step's saddles with the learned potential PET-MAD, 2 runs (114 atoms): 1,768 to 2,587 s each on 16 vCPUs (AMD EPYC, Intel Xeon).", "rev-vdW-DF2 search for a saddle and its ends in our DFT code, with the learned potential PET-MAD choosing the steps, 2 runs (114 atoms): 1,930 to 4,891 s each on 16 vCPUs (AMD EPYC).", "rev-vdW-DF2 relaxation of a slab in our DFT code (96 atoms): 58 s on 16 vCPUs (AMD EPYC).", "rev-vdW-DF2 single point on a slab in our DFT code, with a search for lower electronic states, 3 runs (96 to 114 atoms): 35 to 806 s each on 16 vCPUs (AMD EPYC).", "r²SCAN+rVV10 single point on a slab in our DFT code, with a search for lower electronic states, 2 runs (96 to 114 atoms): 256 to 342 s each on 16 vCPUs (AMD EPYC).", "optB88-vdW single point on a slab in our DFT code, with a search for lower electronic states, 2 runs (96 to 114 atoms): 82 to 135 s each on 16 vCPUs (AMD EPYC).", "RPBE single point on a slab in our DFT code, with a search for lower electronic states, 2 runs (96 to 114 atoms): 69 to 122 s each on 16 vCPUs (AMD EPYC).", "searches for saddles and their ends with a learned potential, and not DFT (114 atoms): 6 s on one shared H100.", "rev-vdW-DF2 force constants of an adsorbate by finite differences in our DFT code, 3 runs (114 atoms): 1,122 to 1,366 s each on 16 vCPUs (AMD EPYC)."]}